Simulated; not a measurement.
{"formula": "LaIr3Si2", "space_group": "P6/mmm", "property": "relaxed structure and formation energy", "method": {"name": "r²SCAN", "program": "our DFT code", "known_error": "On alloys and other crystals with few anions or none in our tests, it missed measured formation enthalpies by 0.05 eV per atom and volumes by 1.5% on average. Its competing phases and elements may have used any of our builds. Put on one zero, their energies agreed within 0.13 meV per atom in nine of ten, but about one magnetic run in fifty ended in another state."}, "notes": ["A learned potential took the relaxation's first steps, and DFT finished it. No distortion of lower symmetry was looked for, except any that an order of spins or orbitals brings, so the crystal may be unstable against one.", "The values with spin–orbit coupling rest on a further run, with no atom moved. All the others leave it out. In our tests on six compounds, our DFT code and VASP differed by 0.01 eV per atom on average in the coupling's effect on the formation energy.", "The hull is built from a list of measured and predicted phases of these elements, in the same method. Most of those were relaxed by a learned potential and then loosely by DFT, which in a few left the potential's cell as it was.", "In our tests the cohesive energies of 22 transition metals missed by 0.4 eV per atom on average, and a compound carries its elements' errors in proportion.", "The states at the Fermi level are averaged over about 0.1 eV.", "The formation energy is relative to double hcp La, fcc Ir and diamond Si."], "structure": {"cell": {"a": 5.632, "c": 3.668}, "sites": [["La", "1a", 0, 0, 0], ["Ir", "3g", 0.5, 0, 0.5], ["Si", "2c", "1/3", "2/3", 0]], "relaxed_in": "r²SCAN", "before_relaxation": {"source": "a calculated one from the Alexandria database", "space_group": "P6/mmm", "cell": {"a": 5.649, "c": 3.702}, "sites": [["La", "1a", 0, 0, 0], ["Ir", "3g", 0.5, 0, 0.5], ["Si", "2c", "1/3", "2/3", 0]]}}, "values": {"formation_energy_eV_per_atom": -1.009, "energy_above_hull_meV_per_atom": 25, "cohesive_energy_eV_per_atom": 6.78, "band_gap_eV": 0.0, "states_at_fermi_level_per_eV_per_atom": 0.31, "unenhanced_sommerfeld_coefficient_mJ_per_K2_per_mol_of_atoms": 0.73, "density_g_per_cm3": 12.72, "volume_Å3_per_atom": 16.79, "magnetic_order": "none", "formation_energy_with_spin_orbit_eV_per_atom": -0.986, "band_gap_with_spin_orbit_eV": 0.0, "states_at_fermi_level_with_spin_orbit_per_eV_per_atom": 0.32, "dimensions_of_bonding": 3, "is_polar": false, "nearest_neighbours_Å": {"Ir–Si": 2.45, "La–Si": 3.25}, "neighbours": {"La": "6 Si at 3.25 Å, 12 Ir at 3.36 Å and 2 La at 3.67 Å", "Ir": "4 Si at 2.45 Å, 4 Ir at 2.82 Å and 4 La at 3.36 Å", "Si": "6 Ir at 2.45 Å, 3 La at 3.25 Å and 3 Si at 3.25 Å"}, "lowest_mixture_of_other_formulas": [{"formula": "La5Ir19Si12", "space_group": "P-62m", "share_of_atoms": 0.667, "formation_energy_eV_per_atom": -0.983, "structure_is_by_analogy": true}, {"formula": "LaIr2Si2", "space_group": "I4/mmm", "share_of_atoms": 0.185, "formation_energy_eV_per_atom": -1.125, "structure_is_from": "the Materials Project"}, {"formula": "LaIr2Si", "space_group": "I4_1/amd", "share_of_atoms": 0.148, "formation_energy_eV_per_atom": -1.075, "structure_is_by_analogy": true}], "energy_above_that_mixture_meV_per_atom": 13}, "notes_on_the_results": {"notes": ["The crystal lies 25 meV per atom above another structure of this formula, one built by analogy with a form of PrIr₃Si₂, in space group Imma. That structure has a formation energy of −1.035 eV per atom and 16.6 Å³ per atom, and is listed with 12 atoms in its primitive cell. On its own mesh of k-points, that structure's gap is zero in r²SCAN.", "The relaxed crystal is itself among the listed phases, one built by analogy with a form of LaIr₃Ge₂.", "No lower state came from starting with parallel spins."]}, "run_times": {"relaxation_and_ground_state": ["The learned potential PET-MAD, first guess at the structure, which DFT may not use (6 atoms): 12 s on 4 vCPUs (AMD EPYC).", "Our DFT code, r²SCAN single point, 5 runs (6 atoms): from 6 s (96 k-points, spin-polarised) to 8 s (490 k-points, spin-polarised, light settings) on 4 vCPUs (AMD EPYC), summing to 35 s.", "Our DFT code, r²SCAN relaxation (6 atoms, 490 k-points, 5 steps): 9 s on 4 vCPUs (AMD EPYC).", "Our DFT code, r²SCAN relaxation (6 atoms, 1,134 k-points, 4 steps): 7 s on 16 vCPUs (AMD EPYC).", "Our DFT code, r²SCAN single point with band energies (6 atoms, 539 k-points, bands at 190 k-points): 10 s on 4 vCPUs (AMD EPYC).", "Our DFT code, r²SCAN single point with density of states (6 atoms, 200 k-points, 1,600-point k-mesh for the density of states): 8 s on 4 vCPUs (AMD EPYC).", "Our DFT code, r²SCAN+SOC single point with density of states (6 atoms, 200 k-points, 1,600-point k-mesh for the density of states): 6 s on 16 vCPUs (AMD EPYC).", "Together these used 8.4 vCPU-minutes."]}}